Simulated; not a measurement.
{"fragment": "COOH", "formula": "CHO2", "covered_by": "(MeCp)*, 3 in the cell, or 1.9 a nm²", "abbreviations": {"MeCp": "methylcyclopentadienyl, C6H7"}, "face": "Ru(0001)", "about": "Part of a network of reactions for the thermal atomic layer deposition of Ru on itself. The slab was cut from the crystal at rev-vdW-DF2's lattice (a = 2.711, c = 4.276 Å), and is 6.4 Å thick, with its lowest 50% of atoms held. In rev-vdW-DF2's tests of this slab with Cl, CO and an adatom, a finer k-mesh than the energies' moved an energy of adsorption by up to 0.01 eV (0.5%), a wider cell (where the site was the same) by 0.01 eV (0.6%), and more held layers by 0.07 eV (3.3%), where the percentages are of those energies' mean size.", "method": "Plane-wave PAW DFT in our DFT code. rev-vdW-DF2 made the structures and vibrations, from starts that learned potentials proposed, and r²SCAN+rVV10, optB88-vdW and RPBE are single points on those structures. optB88-vdW is close kin to rev-vdW-DF2, so their agreement shows little. RPBE has no dispersion, so it binds large fragments too weakly, to the slab and to each other. A star marks what is adsorbed. Energies are electronic, with no zero-point energy unless they say so. PET-MAD ran with D3 dispersion. The slab is Ru100, with its lowest 50 atoms held, in a cell of 1.59 nm² by 22.5 Å, with a dipole correction. Its k-mesh is 2×2 shifted for structures and 3×3 shifted for energies, which are extrapolated from a Gaussian smearing of 0.2 eV. Each energy had a search for lower electronic states. rev-vdW-DF2's also tested for a magnet, and the other methods have spin only where it found one. In a bond or a structure the slab's atoms are marked (s) and the layer's (l), and z is from the slab's highest atom under the layer alone. Atoms count as bonded within 1.22 times the sum of their covalent radii plus 0.1 Å, and hollows of different stacking aren't told apart. Wavenumbers are with the slab held still, so by the reduced mass the stretch of a bond to one of its atoms is too low, by up to about half where that atom is much the lighter. The layer is held still too, so the stretch of a heavy atom's bond to one of its light atoms can be several times too low. The layer's copies are spectators, and whatever the equation names is added to them. Every structure has that same count, which stay whole on the slab but are arranged anew, and its energy is taken against the layer alone, as its own search arranged it, which needn't be the lowest way. What is added can squeeze the spectators into the rest of a small cell, which can cost more than on a wide face at this coverage. Only a metal atom that is added, bare or in a complex, may bond to spectators, and not if one of its ligands is their like. Any other bond to one counts as another species, and so as another step. Whether such a layer would form, or last at a process's temperature, isn't tested here.", "the_layer_alone_in_rev-vdW-DF2": {"copies_by_their_bonds": {"C to 1 Ru (×5)": 2, "C to 1 Ru (×4); C to 2 Ru": 1}}, "known_errors": ["Against 9 binding energies of H, O and small molecules on Ru, Rh and Ir, derived from measurements, the mean absolute error was 0.33 eV (29% of the mean size) in rev-vdW-DF2, 0.49 (43%) in r²SCAN+rVV10, 0.33 (29%) in optB88-vdW and 0.29 (25%) in RPBE. In rev-vdW-DF2, all of them were too strong. RPBE's error is mostly that of NH₃ and two alkanes, which it binds too weakly or not at all. In rev-vdW-DF2, 7 differences between them of over 0.2 eV (0.61 on average) were 25% off, and 100% had the right sign. So rev-vdW-DF2 missed our pass mark (0.2 eV and 25%, with differences under 50% off and 85% right in sign). Trends between faces are barely tested. No measured case had a halogen, a precursor or a large ligand, or was on Mo or a compound.", "That check is of clean faces. Among spectators only two values were checked, water's binding among O on Ru and CO's barrier to burning among O on Rh (with 0.44 of a layer, against the measured 0.5), and the mean absolute error was 0.18 eV (20% of the mean size) in rev-vdW-DF2, 0.33 (37%) in r²SCAN+rVV10, 0.18 (21%) in optB88-vdW and 0.27 (30%) in RPBE. These are too few for a pass.", "A lower arrangement may exist. A fragment that is no step's reactant has seldom had such a start.", "Of 161 random states and tops on covered faces, a search twice as long from another seed found one lower by over 0.1 eV for 29 (18%), by 1.12 eV at most, and only a higher one for 25. It found one for 1 of the 2 that had none.", "In 14 random cases with no spin in the narrower cells, VASP's r²SCAN+rVV10 gave the saddles' heights over their two ends within 0.008 eV of this program's on average (1.0% of their mean size), and 0.04 eV at worst."], "search": "The learned potential PET-MAD relaxed 73 starts, and then 32 changes to the lowest. Some were set aside, as it bonded to a spectator (8 starts); it broke up (2 starts). Another learned potential relaxed the lowest again. DFT relaxed 4 of the proposed structures.", "reaction": "2 H2O(g) + CH4(g) → COOH* + 3.5 H2(g)", "its_energy_eV": {"covered": {"rev-vdW-DF2": 0.85, "r²SCAN+rVV10": 0.91, "optB88-vdW": 0.77, "RPBE": 1.93, "range": "1.16 eV, 104% of their mean size (0.14 eV without RPBE)", "signs": "agree"}, "clean": {"rev-vdW-DF2": 1.01, "r²SCAN+rVV10": 1.11, "optB88-vdW": 0.96, "RPBE": 1.88}}, "rise_from_the_clean_face_eV": {"rev-vdW-DF2": -0.16, "r²SCAN+rVV10": -0.19, "optB88-vdW": -0.18, "RPBE": 0.05, "range": "0.24 eV, 166% of their mean size (0.03 eV without RPBE)", "signs": "differ, but only by RPBE's"}, "in_rev-vdW-DF2": {"bonded": "O to 1 Ru; C to 1 Ru", "bonded_on_the_clean_face": "O to 1 Ru; C to 1 Ru", "bonds_to_the_slab_Å": {"O1–Ru(s)": [2.22], "C2–Ru(s)": [2.01]}, "own_bonds_Å": {"O1–C2": 1.27, "C2–O3": 1.35, "O3–H4": 0.98}, "bader_charge_e": -0.5, "bader_charges_e": {"O1": -1.12, "C2": 1.15, "O3": -1.09, "H4": 0.56}, "work_function_eV": {"the_layer_alone": 3.84, "with_it": 3.95}, "wavenumbers_cm-1": "60 135 186 258 337 488 617 688 1081 1208 1421 3476", "to_the_nearest_spectators_Å": ["O1–H(l) 2.24", "O1–C(l) 2.92", "C2–H(l) 3.07"], "structure_Å": "O1 0.00 0.00 1.99; C2 0.64 -1.07 1.78; O3 1.18 -1.64 2.89; H4 1.65 -2.44 2.57; Ru(s) -0.58 0.46 -0.10; Ru(s) 0.78 -1.85 -0.07; H(l) -1.79 -1.24 2.55; C(l) 0.27 2.90 2.01; H(l) 3.22 0.48 2.37"}, "notes": ["Some of the clean face's values are from a cell of another width."], "run_times": ["a search for a fragment's layers with the learned potential PET-MAD (217 atoms): 6,153 s on 16 vCPUs (AMD EPYC).", "anneals by molecular dynamics, and relaxations with a learned potential, and not DFT (139 atoms): 61 s on one shared H100.", "relaxations with a learned potential, and not DFT, 2 runs (139 to 143 atoms): 2 s each on one shared H100.", "rev-vdW-DF2 relaxation of a slab in our DFT code, 8 runs (139 to 143 atoms): 289 to 1,180 s each on 16 vCPUs (AMD EPYC, Intel Xeon).", "rev-vdW-DF2 single point on a slab in our DFT code, with a search for lower electronic states, 4 runs (139 to 143 atoms): 71 to 1,580 s each on 16 vCPUs (AMD EPYC, Intel Xeon).", "a search for a fragment's poses with the learned potential PET-MAD (104 atoms): 451 s on 16 vCPUs (AMD EPYC).", "a search for a fragment's poses among spectators with the learned potential PET-MAD (143 atoms): 612 s on 16 vCPUs (Intel Xeon).", "r²SCAN+rVV10 single point on a slab in our DFT code, with a search for lower electronic states, 2 runs (139 to 143 atoms): 377 to 545 s each on 16 vCPUs (AMD EPYC, Intel Xeon).", "optB88-vdW single point on a slab in our DFT code, with a search for lower electronic states, 2 runs (139 to 143 atoms): 137 to 254 s each on 16 vCPUs (Intel Xeon).", "RPBE single point on a slab in our DFT code, with a search for lower electronic states, 2 runs (139 to 143 atoms): 64 to 184 s each on 16 vCPUs (AMD EPYC, Intel Xeon).", "rev-vdW-DF2 force constants of an adsorbate by finite differences in our DFT code (143 atoms): 819 s on 16 vCPUs (AMD EPYC)."]}